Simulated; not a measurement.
{"formula": "Li2In2SiSe6", "space_group": "Cc", "property": "relaxed structure and ground state", "method": {"name": "PBEsol", "program": "dft", "in_general": "The crystal is relaxed with density functional theory in a plane-wave PAW code, using PBEsol, a GGA functional, with spin. DFT starts from a learned potential's guess (PET-MAD or PET-OMat) where that lies near the starting structure, and from the starting structure too where the guess goes far. A few collinear magnetic orders are tried wherever a moment survives, and the relaxation keeps the starting symmetry unless such an order lowers it. All this is at 0 K, for perfectly ordered crystals, without zero-point energy, spin–orbit coupling, a Hubbard U or long-range dispersion forces."}, "structure": {"cell": {"a": 12.614, "b": 7.359, "c": 12.552, "beta": 110.13}, "sites": [["Li", "4a", 0, 0.1023, 0], ["Li", "4a", 0.2133, 0.3084, 0.668], ["In", "4a", 0.0243, 0.403, 0.3152], ["In", "4a", 0.3448, 0.0693, 0.0115], ["Si", "4a", 0.2771, 0.2306, 0.2534], ["Se", "4a", 0.02, 0.2536, 0.501], ["Se", "4a", 0.1974, 0.2673, 0.0633], ["Se", "4a", 0.2054, 0.0236, 0.8028], ["Se", "4a", 0.2354, 0.476, 0.3419], ["Se", "4a", 0.3972, 0.2357, 0.6231], ["Se", "4a", 0.4672, 0.2487, 0.3017]], "relaxed_in": "PBEsol", "starting_structure": "a measured one from the Crystallography Open Database", "before_relaxation": {"space_group": "Cc", "cell": {"a": 12.621, "b": 7.379, "c": 12.58, "beta": 109.7}, "sites": [["Li", "4a", 0, 0.099, 0], ["Li", "4a", 0.2094, 0.312, 0.6569], ["In", "4a", 0.0208, 0.4053, 0.3112], ["In", "4a", 0.3433, 0.0672, 0.0079], ["Si", "4a", 0.2745, 0.2318, 0.2524], ["Se", "4a", 0.0157, 0.2563, 0.4948], ["Se", "4a", 0.1995, 0.2632, 0.0634], ["Se", "4a", 0.2034, 0.0186, 0.8032], ["Se", "4a", 0.2287, 0.4793, 0.3331], ["Se", "4a", 0.3962, 0.2323, 0.6213], ["Se", "4a", 0.4631, 0.2473, 0.3029]]}}, "values": {"volume_Å3_per_atom": 24.86, "density_g_per_cm3": 4.53, "formation_energy_eV_per_atom": -0.735, "band_gap_eV": 1.47, "least_direct_gap_eV": 1.47, "magnetic_order": "none"}, "measured": ["Measured at an unlisted temperature: a = 12.621 Å, b = 7.379 Å, c = 12.580 Å and β = 109.70° (Yin et al., Inorganic Chemistry, 2012; COD 4329225). The relaxed volume is 0.8% smaller. In the measured cell, the relaxed fractional coordinates put every atom within 0.10 Å of its measured place."], "notes_on_the_results": {"notes": ["Relaxed Li₂In₂SiSe₆: space group Cc, 22 atoms in the primitive cell, 24.86 Å³ per atom, 4.53 g/cm³", "Neighbours: Li1 has 5 Se (4 at 2.62 to 2.64 and 1 at 3.29 Å) [distorted LiSe₅ trigonal bipyramid; 1 more Se at 3.90 Å]. Li2 has 5 Se (4 at 2.62 to 2.72 and 1 at 3.37 Å) [1 more Se at 4.03 Å]. In1 and In2 have 4 Se at 2.60 to 2.63 Å [InSe₄, with angles of 92 to 118°]. Si has 4 Se (1 at 2.25 and 3 at 2.27 Å) [SiSe₄ tetrahedron, angles 103 to 118°]. Se1 and Se5 have 2 In at 2.60 to 2.61 Å and 2 Li at 2.62 to 2.64 Å. Se2 and Se4 have 1 Si at 2.27 Å, 1 In at 2.61 to 2.62 Å and 2 Li (1 at 2.63 to 2.64 and 1 at 3.29 to 3.37 Å). Se3 and Se6 have 1 Si at 2.25 to 2.27 Å, 1 In at 2.63 Å and 1 Li at 2.62 to 2.72 Å. The shortest Li–Si distance is 3.57 Å, In–Si 3.63 Å, In–In 3.88 Å and Li–In 3.98 Å.", "DFT ends in this structure both from the starting structure and from a learned potential's guess.", "Formation energy: −0.735 eV per atom, from bcc Li (space group Im-3m), tetragonal In (space group I4/mmm), Si (space group Fd-3m) and trigonal Se (space group P3_121).", "Magnetism: no moments survive from a start with parallel spins.", "Band gap (PBEsol): 1.47 eV, direct, at Γ."]}, "run_times": {"this_calculation": ["The learned potential PET-MAD, first guess at the structure, which DFT may not use (22 atoms): 19 s on 4 vCPUs (AMD EPYC).", "PBEsol single point, 3 runs (22 atoms): from 29 s (18 k-points, spin-polarised) to 42 s (75 k-points) on 4 vCPUs (AMD EPYC), summing to 1.7 min.", "PBEsol relaxation (22 atoms, 18 k-points, 7 steps): 32 s on 16 vCPUs (Intel Xeon).", "PBEsol relaxation (22 atoms, 15 k-points, 6 steps): 24 s on 4 vCPUs (AMD EPYC).", "PBEsol single point with band energies (22 atoms, 24 k-points, bands at 54 k-points): 17 s on 16 vCPUs (AMD EPYC).", "PBEsol single point with band energies (22 atoms, 24 k-points, bands at 5 k-points): 19 s on 4 vCPUs (AMD EPYC).", "Together these used 24 vCPU-minutes."]}}